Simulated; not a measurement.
{"formula": "CsOsTaO6", "space_group": "Imma", "property": "Bader charges", "method": {"name": "r²SCAN, with Bader's analysis of the density", "program": "our DFT code", "known_error": "In our tests on over 100 crystals, our DFT code's and VASP's mean charges of an element differed by 0.01 e in the median, and by about 0.3 e at most, in perchlorates, where our DFT code's match a calculation with all the electrons."}, "notes": ["Sites are numbered by element in the order of the structure's list, and are given only where an element's atoms differ by 0.05 e or more.", "A Bader charge is not an oxidation state: in a salt it's usually smaller, and in an alloy it also counts how the atoms share the space.", "Our own script averages the atoms' charges, and gives any maximum of the density on a bond between two like atoms of a non-metal or metalloid to those atoms.", "Electrons between the atoms, as in an electride, count as an atom's unless the density has a maximum there.", "The values leave out spin–orbit coupling.", "The remaining notes are on the crystal's structure and ground state.", "Without a U, r²SCAN can turn an insulating oxide or halide with moments into a metal.", "The magnetic orders were compared without spin–orbit coupling, which is strong on Os, and can change which is lowest.", "r²SCAN can give a metal moments that are too large, or that the real one lacks, and can choose the wrong order."], "caution": "The crystal's structure or ground state is in some doubt; see the notes after the results.", "values": {"mean_charges_e": {"Cs": 0.92, "Os": 2.65, "Ta": 3.05, "O": -1.1}, "charges_of_unlike_sites_e": {"O1": -0.98, "O2": -1.24, "O3": -1.1}, "mean_basin_volumes_Å3": {"Cs": 35.8, "Os": 9.9, "Ta": 9.0, "O": 13.9}}, "structure": {"cell": {"a": 7.23, "b": 7.381, "c": 10.348}, "sites": [["Cs", "4e", 0, 0.25, 0.6247], ["Os", "4c", 0.25, 0.25, 0.25], ["Ta", "4a", 0, 0, 0], ["O", "4e", 0, 0.25, 0.3118], ["O", "4e", 0, 0.25, 0.9357], ["O", "16j", 0.1923, 0.0686, 0.1268]], "relaxed_in": "r²SCAN", "starting_structure": "a calculated one from the Alexandria database"}, "ground_state": {"method": "r²SCAN", "program": "our DFT code", "energy_above_hull_meV_per_atom": 7, "magnetic_order": "ferromagnetic", "kind_of_order_is_decided_in_this_method": false}, "notes_on_the_results": {"notes": ["The remaining notes are on the crystal's structure and ground state.", "The magnetic order is undecided, since the lowest states are too close to rank with confidence."]}, "run_times": {"this_property": ["Our DFT code, r²SCAN single point with Bader charges (18 atoms, 384 k-points, spin-polarised): 22 s on 16 vCPUs (AMD EPYC)."]}}